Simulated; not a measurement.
{"formula": "Ca2Sb", "space_group": "I4/mmm", "property": "point defect", "of": {"defect": "C on Sb's site"}, "method": {"name": "HSE06 supercell at one k-point, with the atoms held where r²SCAN+rVV10 left them after a search in PBEsol, and corrected for its size", "program": "VASP 6.6.1, with our DFT code for the band gap and the permittivities, and pydefect 0.10.1 for the correction", "known_error": "Only two deep acceptors' levels were checked, which were 0.06 and 0.13 eV deeper than measured; those tests had no host whose gap r²SCAN closes."}, "notes": ["Charges from +1 to −1 were calculated, in a supercell of 48 atoms whose images lie 9.5 Å apart. There, at one mean-value k-point, away from Γ, VASP relaxed nine defect structures with PBEsol, and then, with r²SCAN+rVV10, the best at each charge that the defect held. A relaxation stops, often at its first step in the second functional, once it is predicted to gain under 4 meV more in the first or 8 meV in the second, and that gain is counted. One that runs out of steps may have up to 50 meV left. The size correction (after Kumagai and Oba) uses a static permittivity of 17 to 20 by axis, from our DFT code's perturbation theory with r²SCAN. That functional gives this crystal a direct gap of only 0.19 eV, so the permittivity is a rough one, from a coarse k-mesh that avoids the points of high symmetry.", "Only the nearest neighbours are listed, so longer bonds may be left out."], "caution": "Some of these results are doubtful; see the notes after them.", "structure": {"cell": {"a": 4.74, "c": 16.645}, "sites": [["Ca", "4c", 0, 0.5, 0], ["Ca", "4e", 0, 0, 0.1752], ["Sb", "4e", 0, 0, 0.3644]], "relaxed_in": "r²SCAN+rVV10", "starting_structure": "a calculated one from the Materials Project"}, "values": {"host_band_gap_eV": 0.43}, "ground_state": {"method": "r²SCAN+rVV10", "program": "our DFT code", "energy_above_hull_meV_per_atom": 0, "magnetic_order": "none"}, "notes_on_the_results": {"notes": ["VASP then ran HSE06 on two of the defect's structures and on the perfect cell, with the atoms held. Those are the states that were stable in r²SCAN or might become so, and the hybrid hasn't tested any other charge. The valence-band top is the perfect cell's highest level, moved by r²SCAN's step from its k-point to the true top, and the gap of 0.4 eV is HSE06's by our DFT code. Spin–orbit coupling is left out, and may narrow that gap by up to a few tenths of an eV.", "A carrier that is widely spread in r²SCAN isn't shown to be localised in the hybrid. In so small a cell its exchange with itself and the size correction then make its level too deep, so that isn't settled. In our tests such acceptors came out 0.15 to 0.35 eV deeper than measured.", "As the Fermi level rises through the gap, the defect's charge goes from 0 to −1. (0/−1) isn't settled, and came out 0.26 eV above the valence-band top and 0.17 eV below the conduction-band bottom. No positive state was found to be stable in the gap.", "Counting from the valence-band top, the study from r²SCAN+rVV10's energies, in the same gap, has (0/−1) not settled.", "At a charge of −1, it has 6 Ca at 2.55 to 2.80 Å, where Sb had 9 Ca at 3.15 to 3.42 Å (of which 3 Ca are now 3.93 to 4.33 Å away), and lies 0.8 Å off the site. At a charge of 0, with one unpaired electron and 51% of the atoms' spin on five Ca and one C, it has 6 Ca at 2.53 to 2.78 Å, where Sb had 9 Ca at 3.15 to 3.42 Å (of which 3 Ca are now 3.98 to 4.40 Å away), and lies 0.9 Å off the site.", "Not every starting structure settled in the search for a distortion that traps a hole at a charge of −1, so a lower state at a charge of 0 may have been missed.", "The remaining notes are on the crystal's structure and ground state.", "In r²SCAN+rVV10, a gap as narrow as this crystal's is often half the real one, or less."]}, "run_times": {"this_property": ["Our DFT code, r²SCAN single point, 2 runs (6 atoms): 4 s (75 k-points) and 7 s (243 k-points) on 4 vCPUs (AMD EPYC).", "Our DFT code, r²SCAN single point with band energies, 2 runs (6 atoms, 147 k-points): 8 s (bands at 10 k-points) and 9 s (bands at 67 k-points) on 4 vCPUs (AMD EPYC).", "Our DFT code, HSE06 single point with band energies, 2 runs (6 atoms, 72 k-points): 44 s (bands at 2 k-points) and 61 s (bands at 3 k-points) on 16 vCPUs (Intel Xeon).", "Our DFT code, r²SCAN single point with band energies (6 atoms, 147 k-points, bands at 4 k-points): 11 s on 4 vCPUs (Intel Xeon).", "Our DFT code, r²SCAN DFPT permittivity and Born charges with their ground state (6 atoms, 75 k-points): 7.8 min on 4 vCPUs (Intel Xeon).", "Our DFT code, r²SCAN DFPT Γ-point phonons with their ground state (6 atoms, 75 k-points): 21 min on 4 vCPUs (Intel Xeon).", "pydefect, finite-size charge corrections, 8 runs: 2 to 4 s each on 4 vCPUs, summing to 24 s.", "Its runs, timed or not, include those on the perfect crystal, and the semilocal search for the defect's structures."]}}